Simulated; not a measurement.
{"formula": "Co2FeSi", "space_group": "Fm-3m", "property": "dilute substitutional solute", "of": {"solute": "Sr"}, "method": {"name": "r²SCAN supercell, relaxed in a fixed cell and corrected for its strain", "program": "dft", "known_error": "In pure non-magnetic metals, plain r²SCAN missed 22 measured heats of solution by 0.13 eV on average and up to 0.5, 32 changes of volume by 0.6 Å³ and up to 3.8, with transition metals' the worst, and 18 bindings with a vacancy by 0.07 eV and up to 0.2, and all three heats at saturation were 0.3 to 0.7 eV too high; no compound was checked; no magnet was checked in this functional."}, "notes": ["One atom of Sr took the place of one of Fe or Si or Co in a ferromagnetic supercell of 64 atoms that repeats every 9.7 Å, and the atoms were relaxed in the fixed cell. Each of three unlike sites was calculated.", "The remaining notes are on the crystal's structure and ground state.", "r²SCAN can give a metal moments that are too large, or that the real one lacks, and can choose the wrong order."], "values": {"replaces": "Fe", "heat_of_solution_from_its_element_eV": 4.1, "chemical_potential_of_the_replaced_atom_for_that_heat_from_its_element_eV": -0.68, "heat_of_solution_at_saturation_eV": 4.39, "change_of_volume_Å3_per_solute_atom": 14.9}, "structure": {"cell": {"a": 5.6}, "sites": [["Co", "8c", 0.25, 0.25, 0.25], ["Fe", "4a", 0, 0, 0], ["Si", "4b", 0.5, 0.5, 0.5]], "relaxed_in": "r²SCAN", "starting_structure": "a calculated one from the Materials Project"}, "ground_state": {"method": "r²SCAN", "program": "dft", "energy_above_hull_meV_per_atom": 0, "magnetic_order": "ferromagnetic"}, "notes_on_the_results": {"notes": ["Its heat of solution on Fe is 4.10 eV, counted from fcc Sr (space group Fm-3m, ferromagnetic in r²SCAN, unlike the real metal; the moments lower that metal by about 8 meV per Sr atom). That is for the growth of the host that favours the solute most, with a chemical potential, counted from the element at 0 K, of −0.68 eV for Fe, in equilibrium with solid FeCo₅Si₂ from our own calculations and solid CoSi from the Materials Project. The heat would be 5.58 eV on Si and 7.53 eV on Co, in the growth that favours each. So those differences needn't be site preferences. The Sr prefers the site of Fe to that of Si by 1.77 eV where the host is grown poorest in Fe or Co, and the site of Fe to that of Si by 1.24 eV where it is poorest in Si. At saturation the heat on Fe is 4.39 eV, with chemical potentials, counted from the elements at 0 K, of −0.12 eV for Sr and −0.52 eV for Fe, in equilibrium with elemental Co and solid SrCoSi (structure by analogy). That heat depends on how stable solid SrCoSi really is, for which only a predicted structure was used. The higher the heat at saturation, the less dissolves.", "With the Sr on Fe, relaxing moves the nearest atoms: 8 Co by 0.15 Å outwards; 6 Si by 0.09 Å outwards. The Sr stays on the site, and as nearest neighbours has 8 Co at 2.57 Å and 6 Si at 2.89 Å. By the cell's stress and the host's bulk modulus, each atom of Sr would swell the crystal by 14.9 Å³, or 135% of a mean atom's volume. For the fixed cell's strain, 0.14 eV has been taken off its energy there. For a large misfit, larger cells changed the heats by up to 0.2 eV in our three tests, and may change them by more. The Sr has next to no moment. It changes the crystal's net moment by −5.69 μB.", "On Si the Sr would change the volume by +15.6 Å³, has a moment of 0.12 μB against the host's, and has 8 Co at 2.56 Å and 6 Fe at 2.87 Å. On Co it would change the volume by +18.4 Å³, has next to no moment, and has 4 Fe at 2.54 Å, 4 Si at 2.65 Å and 6 Co at 2.88 Å.", "No site between the atoms was calculated. Each cell was relaxed again after the Sr had been pushed 0.3 Å off its place, so that no symmetry could hold it. That gained no more than 0.02 eV. A lower form may still have been missed. Zero-point motion and the entropy of vibrations are left out."]}, "run_times": {"this_property": ["Choice of a supercell: 3 s on 16 vCPUs (AMD EPYC).", "r²SCAN single point, 3 runs (4 atoms, 3,456 k-points, spin-polarised): 11 to 13 s each on 4 vCPUs (AMD EPYC), summing to 36 s.", "r²SCAN single point, 3 runs (64 atoms, 6×6×6 k-mesh, spin-polarised): 82 s to 2.3 min each on 16 vCPUs (AMD EPYC), summing to 5.2 min.", "r²SCAN relaxation in a fixed cell, 9 runs (64 atoms, 3×3×3 k-mesh, spin-polarised): from 27 s (4 steps) to 5.1 min (5 steps) on 16 vCPUs (AMD EPYC), summing to 16 min.", "Together these used 5.7 vCPU-hours.", "Its runs, timed or not, include those on the perfect crystal, but not any shared ones behind its elements' energies and its competing phases."]}}